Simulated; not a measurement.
{"formula": "Mg7NiSi4O16", "space_group": "P-1", "property": "magnetic ground state among collinear orders", "method": {"name": "r²SCAN+U (U = 2.4 eV on Ni)", "program": "dft", "known_error": "On oxides and halides with a U in our tests, it told rightly whether a magnet has a net moment or is an antiferromagnet in 158 of 184, missed measured ordered moments by 0.3 μB on average, and gave an order to 10 of 11 that really have none. Its competing phases and elements may have used any of our builds. Put on one zero, their energies agreed within 0.13 meV per atom in nine of ten, but about one magnetic run in fifty ended in another state."}, "notes": ["The moments are spins alone, and a site's is that within a sphere whose radius is about 0.4 of its atom's shortest bond.", "A label such as O1 counts that element's sites, in the structure's order.", "In our tests on oxides of divalent Mn or Ni, the gap in r²SCAN with a U was mostly too narrow, by up to 1.8 eV."], "caution": "Some of these results are doubtful; see the notes after them.", "values": {"magnetic_order": "ferromagnetic", "kind_of_order_is_decided_in_this_method": false, "net_moment_μB_per_formula_unit": 2.0, "magnetisation_T": 0.081, "site_moments_μB": {"Ni": 1.7, "O1": 0.04, "O3": 0.04, "O5": 0.03}, "list_of_orders": [{"order": "spins opposed in none of the Ni–Ni pairs at 4.75 Å, all at 5.96 Å and none at 10.19 Å", "energy_meV_per_magnetic_atom": -0.3}, {"order": "spins opposed in none of the Ni–Ni pairs at 4.75 Å, all at 5.96 Å and all at 10.19 Å", "energy_meV_per_magnetic_atom": -0.3}, {"order": "spins opposed in all of the Ni–Ni pairs at 4.75 Å, all at 5.96 Å and none at 10.19 Å", "energy_meV_per_magnetic_atom": -0.2}, {"order": "spins opposed in all of the Ni–Ni pairs at 4.75 Å, all at 5.96 Å and all at 10.19 Å", "energy_meV_per_magnetic_atom": -0.2}, {"order": "parallel spins", "energy_meV_per_magnetic_atom": 0}]}, "structure": {"cell": {"a": 4.75, "b": 5.962, "c": 10.192, "alpha": 89.88, "beta": 89.9, "gamma": 90.03}, "sites": [["Mg", "1a", 0, 0, 0], ["Mg", "1c", 0, 0.5, 0], ["Mg", "1f", 0.5, 0, 0.5], ["Mg", "2i", 0.0095, 0.7509, 0.7236], ["Mg", "2i", 0.4904, 0.7487, 0.2235], ["Ni", "1h", 0.5, 0.5, 0.5], ["Si", "2i", 0.0746, 0.2513, 0.5936], ["Si", "2i", 0.4256, 0.2497, 0.0937], ["O", "2i", 0.2202, 0.2504, 0.4458], ["O", "2i", 0.2236, 0.0334, 0.6626], ["O", "2i", 0.2236, 0.4686, 0.6634], ["O", "2i", 0.2344, 0.7502, 0.9084], ["O", "2i", 0.266, 0.7512, 0.4073], ["O", "2i", 0.2754, 0.4671, 0.1627], ["O", "2i", 0.2758, 0.0318, 0.1629], ["O", "2i", 0.2784, 0.2502, 0.9464]], "relaxed_in": "r²SCAN+U (U = 2.4 eV on Ni)", "starting_structure": "a guess, made by putting other elements into another crystal's structure, and relaxing or resizing it with learned potentials"}, "ground_state": {"method": "r²SCAN+U", "program": "dft", "energy_above_hull_meV_per_atom": 0}, "notes_on_the_results": {"notes": ["By their coarse meshes of k-points, the list's energies can be several meV off.", "The lowest orders that were compared lie within 1 meV per magnetic atom of each other, so in this method the crystal would order only below about 10 K, if at all, unless other pairs of spins couple more strongly.", "The magnetic order is undecided, since the lowest states are too close to rank with confidence. One of them has opposed spins and no net moment, and the values are for another.", "No state is clearly lower than this one, of those found from nine collinear starts. The list's distances and energies, per Ni, are from rougher runs with fewer k-points, on the structure relaxed from parallel spins. With the full k-points, and relaxed only where that promised a gain, the best other state lies 0.3 meV per Ni lower. That is so slight that parallel spins are shown by convention. The gap depends on the order: in r²SCAN+U and on the same k-points, another state, with opposed spins and no net moment, has a gap that is 0.09 eV wider. The list leaves out further states, from 0.0 up."]}}